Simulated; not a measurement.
{"formula": "Y5Co5Ga", "space_group": "Cmcm", "property": "magnetocrystalline anisotropy and orbital moments", "method": {"name": "r²SCAN with spin–orbit coupling, in the projected form, by second variation, summed by tetrahedra, without the spins' canting", "program": "dft", "known_error": "On 20 ferromagnetic metals in our tests, given their measured structures and orders, it had the measured easy direction for 16 and the anisotropy constant within a factor of two for 10, but another order can reverse its sign. r²SCAN has no unique form for spins that can tilt. On 60 random magnets with small cells, in the DFT code but with smearing, older PAW data and coarser k-meshes, the spin–orbit part in its multicollinear form, which we trust less, differed from the projected form's by a median of 21%, and had the other sign for 6."}, "notes": ["These values belong to the calculated collinear order, which may well not be the real one, and another order would have others.", "The anisotropy is for 0 K, and includes the dipolar energy. We haven't tested the orbital moments against measurements.", "The remaining notes are on the crystal's structure and ground state.", "r²SCAN puts the magnetic metals Cr, Fe and Co too low in energy beside many of their compounds, so one that has been made can seem unstable, most of all where that element is among its competing phases.", "r²SCAN can give a metal moments that are too large, or that the real one lacks, and can choose the wrong order."], "values": {"anisotropy_constant_MJ_per_m3": 0.38, "anisotropy_energy_meV_per_magnetic_atom": 0.1, "easy_axis": "b", "hard_axis": "a", "direction_is_clear_of_the_k_point_error": true, "orbital_moments_μB": {"spins along b": {"Y1": -0.01, "Y2": -0.01, "Y3": -0.006, "Co1": 0.068, "Co2": 0.065, "Co3": 0.068}, "spins along c": {"Y1": -0.004, "Y2": -0.003, "Y3": -0.004, "Co1": 0.063, "Co2": 0.062, "Co3": 0.06}}}, "structure": {"cell": {"a": 4.232, "b": 10.272, "c": 20.062}, "sites": [["Y", "4c", 0, 0.269, 0.25], ["Y", "8f", 0, -0.0168, 0.1547], ["Y", "8f", 0, 0.2734, 0.0662], ["Co", "4c", 0, 0.5744, 0.25], ["Co", "8f", 0, 0.3234, 0.6519], ["Co", "8f", 0, 0.4348, 0.5536], ["Ga", "4a", 0, 0, 0]], "relaxed_in": "r²SCAN", "starting_structure": "a measured one from the Crystallography Open Database"}, "ground_state": {"method": "r²SCAN", "program": "dft", "energy_above_hull_meV_per_atom": 51, "magnetic_order": "antiferromagnetic"}, "notes_on_the_results": {"notes": ["In the calculated order, spins are parallel out to 4.81 Å, and opposed in all of the Co3–Co3 pairs at 4.85 Å and in all of the Co2–Co3 pairs at 4.93 Å. An element's sites are numbered as they come in the structure. The real crystal's pattern can be another.", "Spin–orbit coupling is added to the collinear state by second variation. In r²SCAN the spin moments within atomic spheres are Y1 ±0.14, Y2 ±0.09, Y3 ±0.09, Co1 ±1.35, Co2 ±1.38, Co3 ±1.46 μB.", "The easiest direction is b. Spins along c cost 0.104 meV per magnetic atom more, and along a, the hardest, 0.129. The barrier between the first two is K = 0.383 MJ/m³, to within about 0.014 from the k-points and how they are summed.", "In meV per magnetic atom, the energy along c less that along b is made of +0.115 from spin–orbit coupling in second variation with smearing, +0.006 from removing the smearing and −0.018 from the dipolar fields between the atoms (without a sample's shape). Half the change in each element's spin–orbit energy is Y −0.007, Co +0.129, Ga −0.008. That splits what two elements cause together equally between them, and would add up to the first part if second order were exact.", "Orbital moments are means over a site's atoms, projected on orthogonalised (Löwdin) atomic orbitals, in second variation, and positive where parallel to the atom's spin.", "The dipolar part is summed over the spin density of the run without spin–orbit coupling. It leaves out each atom's field on itself, taking an atom to be all the points that lie nearest to it. With touching spheres as the atoms, it would be −0.019 meV per magnetic atom, in place of −0.018.", "In its projected form, r²SCAN sees the spin density only along the direction that is being tested, so a tilt of the spins away from that direction has no exchange field. Symmetry lets the spins cant when they lie along some of these directions. The projected form leaves out the energy of that canting, which can exceed the whole anisotropy, and reverse its sign.", "The finest k-mesh has 432 points. The directions' energies are summed on it by tetrahedra, which have no smearing but converge more slowly with the k-mesh. The density, the spin and orbital moments and the elements' shares have a Gaussian smearing of 0.1 eV. The PAW data and the cutoff, of 561 eV, are the defaults of the DFT code."]}, "run_times": {"this_property": ["r²SCAN single point (44 atoms, 54 k-points, spin-polarised): 3.3 min on 16 vCPUs (Intel Xeon).", "NumPy and SciPy, dipolar sum over the spin density: 31 s on 16 vCPUs (Intel Xeon).", "r²SCAN single point with force-theorem magnetic anisotropy, continued from the converged state, 2 runs (44 atoms, 54 k-points, spin-polarised): 7.2 min and 24 min (432-point k-mesh for the non-self-consistent bands) on 16 vCPUs (Intel Xeon).", "Together these used 9.4 vCPU-hours."]}}